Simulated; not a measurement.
{"formula": "KV(SO4)2", "space_group": "C2/m", "property": "phonon spectrum", "method": {"name": "harmonic phonons by finite displacements in r²SCAN+U", "program": "The DFT code for the forces and phonopy 4.13 for the interpolation, with our own scripts for the force constants and sums", "known_error": "In our tests of r²SCAN on magnetic insulators, mostly with a U, the highest optical frequency at Γ, without any longitudinal shift, was typically 1% from the measured one and at worst 35% (17 crystals), and the entropy, which lacks the spins' part, up to 22% too low (4)."}, "notes": ["The force constants are from frozen waves at 8 distinct wavevectors, on a superlattice that is at least 9 Å across.", "Its magnetic state has less symmetry than its space group, as has any distortion that comes with it, which can split modes, and where it makes two kinds of one named point, the softer is listed.", "The LO–TO splitting is from Born charges and ε∞ found by perturbation theory with PBEsol+U, on the crystal as relaxed in PBEsol+U, with a U of 2.4 eV on V, so the longitudinal modes and the highest frequency are less sure than the rest.", "The sums over the modes are given whether or not the crystal survives to each temperature, and leave out anharmonicity, thermal expansion and the spins' part.", "An instability between the calculated wavevectors could be missed, as could a weak one to a uniform strain.", "The Debye temperature is that of a Debye spectrum with the same mean frequency, and can lie far from the usual one, which rests on the sound waves.", "Wavevectors q are in the reciprocal axes of the conventional cell.", "The remaining notes are on the crystal's structure and ground state.", "In our tests on oxides, the gap in r²SCAN with a U missed measured ones by 0.5 eV on average, and was about as often too wide as too narrow.", "r²SCAN+U can choose the wrong magnetic order, or give one to a crystal that really has none."], "caution": "Some of these results are doubtful; see the notes after them.", "values": {"has_imaginary_modes": false, "highest_frequency_cm-1": 1294, "optical_frequencies_at_gamma_cm-1": [80, 82, 83, 124, 136, 142, 160, 163, 173, 201, 220, 289, 303, 308, 422, 447, 447, 478, 480, 578, 582, 602, 618, 675, 681, 913, 974, 992, 1002, 1081, 1094, 1222, 1292], "frequencies_at_zone_boundary_cm-1": {"q = (1, 0, 1/2)": [35, 87, 96, 99, 104, 110, 140, 143, 150, 150, 196, 218, 223, 258, 265, 286, 290, 372, 425, 441, 459, 501, 588, 599, 600, 617, 669, 703, 911, 981, 1005, 1013, 1122, 1206, 1239, 1247], "q = (0, 0, 1/2)": [37, 41, 50, 64, 73, 97, 122, 127, 152, 155, 168, 181, 203, 220, 290, 307, 308, 438, 446, 449, 478, 480, 578, 585, 603, 618, 675, 696, 912, 974, 997, 1002, 1081, 1097, 1292, 1294], "q = (1/2, 1/2, 0)": [50, 76, 90, 109, 111, 126, 128, 147, 178, 189, 207, 221, 224, 252, 266, 290, 306, 387, 430, 438, 494, 498, 574, 603, 608, 623, 668, 684, 971, 988, 1004, 1044, 1096, 1180, 1243, 1248], "q = (1/2, 1/2, 1/2)": [59, 78, 97, 97, 121, 127, 137, 141, 174, 186, 201, 223, 223, 250, 268, 289, 307, 384, 431, 438, 493, 499, 573, 603, 604, 626, 671, 682, 972, 986, 1009, 1043, 1097, 1169, 1242, 1254], "q = (1, 0, 0)": [67, 72, 75, 103, 109, 111, 121, 145, 155, 158, 196, 220, 222, 258, 266, 286, 290, 372, 430, 441, 453, 501, 590, 598, 599, 618, 673, 699, 911, 981, 1007, 1012, 1123, 1213, 1233, 1249]}, "dispersion_cm-1": {"(ζ, 0, 0)": {"ζ = 0": [0, 0, 0, 80, 82, 90, 124, 136, 144, 160, 163, 178, 201, 220, 289, 308, 350, 434, 447, 449, 478, 480, 578, 592, 602, 618, 675, 681, 913, 974, 1002, 1008, 1081, 1209, 1222, 1292], "ζ = 1/2*": [36, 43, 74, 80, 87, 101, 131, 134, 148, 164, 179, 193, 198, 234, 273, 293, 364, 376, 438, 455, 456, 495, 581, 597, 599, 620, 680, 690, 912, 978, 1004, 1014, 1098, 1211, 1227, 1273], "ζ = 1": [67, 72, 75, 103, 109, 111, 121, 145, 155, 158, 196, 220, 222, 258, 266, 286, 290, 372, 430, 441, 453, 501, 590, 598, 599, 618, 673, 699, 911, 981, 1007, 1012, 1123, 1213, 1233, 1249]}, "(0, ζ, 0)": {"ζ = 0": [0, 0, 0, 80, 83, 90, 124, 136, 142, 160, 163, 173, 203, 220, 303, 308, 381, 422, 447, 447, 478, 499, 578, 582, 602, 618, 675, 681, 913, 992, 1002, 1081, 1094, 1134, 1222, 1292], "ζ = 1/2*": [48, 88, 91, 109, 113, 136, 154, 155, 160, 176, 199, 213, 224, 244, 268, 298, 344, 358, 434, 435, 492, 496, 577, 595, 614, 616, 676, 678, 982, 983, 1003, 1065, 1089, 1168, 1234, 1255], "ζ = 1": [67, 72, 75, 103, 109, 111, 121, 145, 155, 158, 196, 220, 222, 258, 266, 286, 290, 372, 430, 441, 453, 501, 590, 598, 599, 618, 673, 699, 911, 981, 1007, 1012, 1123, 1213, 1233, 1249]}, "(0, 0, ζ)": {"ζ = 0": [0, 0, 0, 80, 82, 83, 124, 136, 158, 160, 163, 186, 201, 220, 289, 307, 308, 437, 447, 448, 478, 480, 578, 584, 602, 618, 675, 694, 913, 974, 996, 1002, 1081, 1097, 1290, 1292], "ζ = 1/4*": [24, 26, 43, 62, 79, 94, 123, 133, 155, 158, 165, 183, 202, 220, 289, 307, 308, 438, 447, 449, 478, 480, 578, 585, 602, 618, 675, 695, 913, 974, 997, 1002, 1081, 1097, 1291, 1293], "ζ = 1/2": [37, 41, 50, 64, 73, 97, 122, 127, 152, 155, 168, 181, 203, 220, 290, 307, 308, 438, 446, 449, 478, 480, 578, 585, 603, 618, 675, 696, 912, 974, 997, 1002, 1081, 1097, 1292, 1294]}}, "density_of_states": {"bin_width_cm-1": 100, "percent_of_modes": [11, 20, 12, 6, 11, 6, 11, 0, 0, 7, 7, 3, 6]}, "mean_frequency_cm-1": 489, "mean_frequency_by_element_cm-1": {"K": 106, "V": 297, "S": 684, "O": 512}, "debye_temperature_of_the_mean_frequency_K": 939, "widest_gap_cm-1": 208, "branch_groups": [{"branches": 22, "range_cm-1": [0, 501], "kinetic_energy_percent": {"O": 64, "K": 14, "V": 13}}, {"branches": 4, "range_cm-1": [573, 626], "kinetic_energy_percent": {"O": 73, "S": 25}}, {"branches": 2, "range_cm-1": [668, 703], "kinetic_energy_percent": {"O": 75, "S": 22}}, {"branches": 6, "range_cm-1": [911, 1213], "kinetic_energy_percent": {"O": 72, "S": 28}}, {"branches": 2, "range_cm-1": [1222, 1294], "kinetic_energy_percent": {"O": 56, "S": 44}}], "zero_point_energy_meV_per_atom": 91.0, "vibrational_free_energy_meV_per_atom": {"50 K": 91, "100 K": 89, "200 K": 79, "298 K": 63, "600 K": -17, "1000 K": -175}, "vibrational_entropy_J_per_K_mol_atoms": {"50 K": 1.8, "100 K": 5.6, "200 K": 12.7, "298 K": 18.5, "600 K": 31.9, "1000 K": 43.4}, "isochoric_heat_capacity_J_per_K_mol_atoms": {"50 K": 3.5, "100 K": 7.7, "200 K": 12.9, "298 K": 16.3, "600 K": 21.4, "1000 K": 23.5}, "isochoric_specific_heat_at_298_K_J_per_g_K": 0.693, "mean_on_site_force_constant_N_per_m": {"K": 30, "V": 332, "S": 1217, "O": 369}, "rms_displacement_along_one_axis_at_298_K_Å": null, "rms_displacement_along_one_axis_at_0_K_Å": null, "rms_displacement_by_axis_at_298_K_Å": null}, "structure": {"cell": {"a": 8.212, "b": 5.167, "c": 7.846, "beta": 94.23}, "sites": [["K", "2a", 0, 0, 0], ["V", "2c", 0, 0, 0.5], ["S", "4i", 0.3711, 0, 0.7011], ["O", "4i", 0.2421, 0, 0.5611], ["O", "4i", 0.3128, 0, 0.8705], ["O", "8j", 0.0225, 0.2673, 0.3186]], "relaxed_in": "r²SCAN+U (U = 1 eV on V)", "starting_structure": "a calculated one from the Materials Cloud three-dimensional crystals database, as copied in the data set Massive Atomic Diversity"}, "ground_state": {"method": "r²SCAN+U", "program": "dft", "energy_above_hull_meV_per_atom": 0, "magnetic_order": "antiferromagnetic", "kind_of_order_is_decided_in_this_method": false}, "notes_on_the_results": {"notes": ["No mode is imaginary at the wavevectors that were calculated. Between them the interpolation dips to 8i cm⁻¹ in a few modes, which is probably its own error.", "The optical frequencies at Γ are without the shift of the longitudinal modes, which takes none above the highest.", "The zone's boundary is listed only where a wave doubles the cell. The softest mode there has 55% of its kinetic energy on O and 42% on K. K moves furthest.", "The displacements are unsettled and may be far off, and the sums at 50 to 200 K are less sure than the rest, since they rest on the longest waves, which the interpolation makes too soft.", "The forces are those of its calculated antiferromagnetic order at 0 K.", "The dispersion's lines are in the reciprocal axes of the conventional cell, and run from Γ up to the wave that doubles the primitive cell. A point with * is interpolated, which is least sure for the lowest branches, and can make a real mode imaginary. At ζ = 0 the longitudinal modes have their shift for that direction. On a superlattice under 10 Å across, a low mode with * can be off by half or more, as one was in our test of HfVGe. The moments make some equivalent directions unlike. Each line is only one of those, and its indices don't say which. Here the interpolation may well make the lowest modes too soft.", "The remaining notes are on the crystal's structure and ground state.", "The magnetic order is undecided, since the lowest states are too close to rank with confidence.", "The gap depends on the order: in r²SCAN+U and on the same k-points, another state, with a net moment of 2.0 μB per formula unit, has a gap that is 0.38 eV narrower."]}, "run_times": {"this_property": ["r²SCAN+U single point, 178 runs (spin-polarised): from 15 s (24 atoms, 72 k-points) to 80 s (48 atoms, 36 k-points) on 16 vCPUs (AMD EPYC), summing to 2.4 h.", "PBEsol+U single point, 3 runs (24 atoms, spin-polarised): from 12 s (45 k-points) to 21 s (128 k-points) on 16 vCPUs (AMD EPYC), summing to 45 s.", "PBEsol+U single point, 2 runs (24 atoms, 16 k-points, spin-polarised, light settings): 11 to 13 s each on 4 vCPUs (AMD EPYC).", "PBEsol+U search for the lowest filling of the orbitals, 2 runs (24 atoms, 12 k-points, spin-polarised, light settings): 14 s to 3.2 min each on 4 vCPUs (AMD EPYC).", "PBEsol+U relaxation (24 atoms, 45 k-points, spin-polarised, 6 steps): 27 s on 16 vCPUs (AMD EPYC).", "PBEsol+U single point with band energies, 3 runs (24 atoms, 128 k-points, spin-polarised): from 23 s (bands at 15 k-points) to 44 s (bands at 45 k-points) on 16 vCPUs (AMD EPYC), summing to 1.8 min.", "PBEsol+U DFPT permittivity and Born charges with their ground state (24 atoms, 54 k-points, further k-points of its own for the field's response, spin-polarised): 4.6 min on 16 vCPUs (AMD EPYC).", "phonopy, phonon spectrum and thermal properties from given force constants (12 atoms): 15 s on 4 vCPUs (Intel Xeon).", "phonopy, phonon density of states from given force constants (12 atoms): 7 s on 4 vCPUs (Intel Xeon).", "phonopy, phonon dispersion from given force constants (12 atoms): 1 s on 4 vCPUs (Intel Xeon).", "Together these used 40 vCPU-hours."]}}